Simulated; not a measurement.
{"formula": "Mg3MnBr8", "space_group": "R-3m", "property": "effective masses", "method": {"name": "r²SCAN+U+rVV10 without spin–orbit coupling or phonons, as the bare bands' conductivity masses, averaged over each edge's carriers at 300 K", "program": "The DFT code and BoltzTraP2 26.3.1"}, "notes": ["A carrier's mass is the harmonic mean over directions.", "The distance to the next band is the least at one k-point, among the states within 0.1 eV of the edge.", "The masses are averaged over magnetic domains.", "The moments are held in their order, which a real crystal may have lost at 300 K. Another order, even of nearly the same energy, can halve or double a heavy mass.", "These masses can depend strongly on the U, and with the same U two codes differed by a quarter in one of our tests. Real carriers in such a crystal may hop as small polarons, which are left out.", "The remaining notes are on the crystal's structure and ground state.", "In our tests on five chlorides and bromides, the gap in r²SCAN with a U was up to 1.5 eV too narrow.", "r²SCAN+U+rVV10 can choose the wrong magnetic order, or give one to a crystal that really has none."], "caution": "Some of these results are doubtful; see the notes after them.", "values": {"electron_mass_mₑ": 4.5, "electron_masses_by_direction_mₑ": {"in the ab plane": 3.1, "along c": 29}, "electron_density_of_states_mass_mₑ": 5.6, "effective_density_of_conduction_states_at_300_K_per_cm3": 3.3e+20, "distance_to_the_next_conduction_band_of_its_spin_eV": 0.01, "hole_mass_mₑ": 1.6, "hole_masses_by_direction_mₑ": {"in the ab plane": 1.4, "along c": 2.0}, "hole_density_of_states_mass_mₑ": 2.5, "effective_density_of_valence_states_at_300_K_per_cm3": 9.7e+19, "distance_to_the_next_valence_band_of_its_spin_eV": 0.23}, "structure": {"cell": {"a": 7.673, "c": 18.827}, "sites": [["Mg", "9d", 0.5, 0, 0.5], ["Mn", "3b", 0, 0, 0.5], ["Br", "6c", 0, 0, 0.2462], ["Br", "18h", 0.1655, 0.8345, 0.0867]], "relaxed_in": "r²SCAN+U+rVV10 (U = 1.7 eV on Mn)", "starting_structure": "a calculated one from the Alexandria database"}, "ground_state": {"method": "r²SCAN+U+rVV10", "program": "dft", "energy_above_hull_meV_per_atom": 1, "magnetic_order": "antiferromagnetic"}, "notes_on_the_results": {"notes": ["The magnetic cell is twice as large as the crystal's primitive cell. That folds the bands, so the next band can be the same one, brought from another wavevector.", "The remaining notes are on the crystal's structure and ground state.", "The crystal's relaxation began in space group C2/m with 12 atoms in the primitive cell, and ended within 0.03 Å of the higher symmetry of space group R-3m.", "The spins lie 7.7 Å or more apart and hardly couple, so they would be paramagnetic at all but the lowest temperatures."], "on_the_method": {"known_error": "We have no test on magnets or on bands as narrow as its electrons', whose masses depend strongly on the functional and the U, and whose real carriers often hop as small polarons."}}, "run_times": {"this_property": ["r²SCAN+U+rVV10 single point with band energies, 5 runs (24 atoms, 64 k-points, spin-polarised): from 44 s (bands at 203 k-points) to 2.0 min (bands at 320 k-points) on 16 vCPUs, summing to 6.4 min.", "BoltzTraP2, band interpolation and Boltzmann transport (24 atoms, 12 bands, 460 irreducible k-points): 4 s on 4 vCPUs (Intel Xeon).", "Together these used 1.7 vCPU-hours."]}}